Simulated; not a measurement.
{"material": "amorphous SiO₂/largely crystalline HfO₂ with an oxide layer of 75% Sc and 25% Zr", "family": "dipole layers between amorphous silica and largely crystalline hafnia", "design": {"dopant": "Sc", "codopant": "Zr", "share": 25}, "added_cations_1e14_per_cm2": {"Sc": 5.44, "Zr": 1.81}, "method": "Learned potentials made this structure. NEP89 quenched the two films, and PET-MAD relaxed them, and then, with every mass set to 25 u, melted the middle of the stack at 5000 K, held it at 3200 K for 4.5 ps, cooled it to 1400 K in 9 ps and then to 100 K, and relaxed it. r²SCAN at 500 eV (PAW, Γ point, dipole correction) then relaxed it for up to 12 steps, towards 0.12 eV/Å. Atoms tagged 0 stayed where the potentials put them, and those tagged 2 moved as one body. The undoped stacks' and crystalline oxides' values were calculated beforehand in the DFT code, with the same PAW files. A threshold shift is the vacuum step of a blank, which is the same stack with a layer of HfO₂, less this stack's.", "check_against_measurements": "This method missed its check: for six elements, differences between mean shifts were 0.32 V off, where 0.25 was allowed and predicting no change gives 0.44. That supports a large change's direction, and not its size. The other quantities are unchecked. Measured with Sc alone, in other stacks: −0.05 V for a whole film of its oxide, with fixed charge taken out (Adachi et al., ECS Transactions 11(4), 157, 2007). No measured shift was compared for Zr.", "limits": "There is no silicon channel, gate metal or fixed charge, and the layer was put at the interface by hand. The potentials have no explicit long-range electrostatics. PET-MAD's energies favour large dipoles more than r²SCAN's do, so it probably exaggerates differences between layers. The slab's free faces can set its gap. The melt's height is fixed by an assumed volume for each oxide, which the added thickness mostly repeats.", "note": "This is one small glass. Its step scatters from glass to glass by 0.6 to 1.2 V, depending on the layer, so only the mean of many is a prediction. A state's shares are as the DFT code divides it among the atoms, and another division would give other shares.", "zero_of_the_shifts": "The blank only adds HfO₂ to HfO₂, which should shift nothing, yet its vacuum step lies 0.26 ± 0.05 V from that of the stack with no layer, for an unknown cause. So the zero of these shifts is unsure by about that much, and those from the blank were mostly more negative than the measured ones. This layer's mean shift is negative from the blank and positive from the stack with no layer, so the calculation doesn't show which way it moves a threshold.", "threshold_shift_of_all_cells_V": {"mean": -0.124, "standard_error": 0.065, "cells": 127, "mean_from_the_stack_with_no_layer": 0.14}, "r2SCAN": {"vacuum_step_hafnia_less_silica_eV": -1.503, "slab_gap_eV": 4.264, "highest_filled_state_shares": {"O": 0.95, "Si": 0.0, "Hf": 0.05, "Sc": 0.0, "Zr": 0.0}, "lowest_empty_state_shares": {"O": 0.35, "Si": 0.0, "Hf": 0.23, "Sc": 0.16, "Zr": 0.25}, "threshold_shift_V": -0.322, "largest_force_left_eV_per_angstrom": 0.261, "dopants": {"Sc": {"effective_coordination_number": 5.17, "oxygen_bond_angstrom": 2.083, "share_of_its_oxygens_on_Si": 0.59, "share_of_its_oxygens_on_Hf": 0.36}, "Zr": {"effective_coordination_number": 5.13, "oxygen_bond_angstrom": 2.072, "share_of_its_oxygens_on_Si": 0.2, "share_of_its_oxygens_on_Hf": 0.6}}, "Si_O_Si_bridges": 40, "oxygens_on_one_Si": 16, "O_O_bonds": 0}, "structure_from_the_learned_potentials": {"cell_angstrom": [10.5, 10.5, 29.0], "elements": "O Si O O O O O O Si Si O O O Si O O O Si O O Si O O O Si Si O Si Si Si Si O O O O O O Si Si O Si O Si O O O O O Si Si O O O Si O O O Si O O Si O Si O O Si Si O O O O O Hf O O O Hf O O O O O O O O O Hf O Hf O O O O O O O Hf O O O O O Hf O Hf O O O Hf O Hf Hf Hf O O O Hf O Hf Hf O O O Hf Hf O Hf O Hf O O Hf O O O Hf O Hf Hf Hf O Hf O O O Sc O Zr O Sc O Zr O Sc Sc O O O O O O Sc Sc O O", "tags": "110000110001111101010001101100011000100010010101110001001001010101101000212111222211222212122122111221111212222212121111211221222122111112122111111111111111111111111", "positions_angstrom": [[9.458, 3.394, 11.995], [0.792, 1.123, 9.527], [7.84, 9.416, 5.879], [8.157, 5.403, 7.668], [1.144, 0.239, 6.126], [3.814, 4.537, 5.866], [6.872, 9.071, 10.834], [6.728, 0.968, 9.916], [5.002, 1.686, 6.402], [2.759, 5.348, 6.829], [5.724, 2.92, 5.656], [5.554, 1.813, 15.107], [4.551, 10.205, 10.491], [4.182, 10.278, 12.092], [7.15, 4.687, 11.806], [7.551, 7.828, 13.309], [7.448, 3.324, 9.177], [8.758, 4.768, 11.542], [1.737, 1.59, 8.248], [1.36, 10.467, 10.586], [8.158, 5.497, 6.041], [0.932, 2.723, 5.928], [3.029, 6.828, 6.248], [9.179, 5.069, 10.006], [0.634, 9.182, 11.34], [9.995, 9.21, 8.932], [9.819, 8.746, 10.445], [0.573, 3.11, 11.931], [6.322, 9.556, 6.445], [4.019, 7.942, 6.863], [8.679, 4.283, 8.719], [5.309, 5.725, 10.212], [1.458, 7.82, 11.389], [1.177, 5.092, 6.728], [6.14, 9.698, 8.063], [0.122, 8.522, 5.883], [7.754, 9.052, 16.132], [4.744, 5.787, 8.725], [5.435, 4.437, 6.11], [9.903, 0.354, 8.981], [5.596, 4.535, 11.302], [5.652, 0.36, 5.785], [0.051, 3.935, 6.506], [1.396, 4.506, 12.191], [9.838, 3.474, 7.9], [5.299, 3.151, 10.462], [8.956, 8.503, 7.919], [1.708, 5.304, 15.582], [10.032, 0.901, 16.155], [6.174, 2.361, 9.324], [4.578, 7.365, 8.3], [5.369, 8.294, 6.031], [9.338, 4.465, 5.552], [6.82, 9.036, 12.498], [8.583, 6.984, 5.641], [2.973, 9.179, 6.773], [0.721, 2.461, 10.428], [1.333, 9.26, 6.73], [5.412, 1.902, 7.947], [4.355, 1.267, 12.788], [9.041, 8.372, 6.297], [5.171, 9.091, 12.741], [1.845, 1.586, 6.628], [0.048, 9.659, 12.806], [5.596, 4.886, 7.672], [4.159, 1.835, 14.34], [6.061, 10.012, 9.733], [3.397, 1.702, 6.219], [2.841, 9.745, 12.867], [3.217, 5.222, 8.412], [0.969, 8.95, 8.286], [6.674, 5.241, 5.411], [6.519, 7.613, 23.162], [9.444, 4.496, 14.514], [10.475, 5.875, 23.536], [4.558, 5.855, 19.836], [5.289, 0.615, 19.416], [9.248, 2.125, 19.87], [2.417, 9.371, 23.583], [5.222, 9.362, 23.532], [2.735, 4.116, 21.759], [0.016, 4.126, 21.572], [4.09, 9.209, 19.869], [10.28, 5.692, 17.118], [2.417, 5.865, 23.577], [7.991, 0.616, 21.771], [6.517, 0.614, 23.159], [7.663, 9.367, 23.589], [0.054, 4.062, 15.94], [0.022, 0.618, 21.575], [9.76, 8.114, 17.648], [10.467, 2.378, 23.526], [2.741, 0.616, 21.768], [5.288, 9.26, 15.397], [5.272, 7.608, 21.574], [7.994, 7.621, 21.778], [0.918, 7.122, 16.223], [4.086, 3.423, 17.656], [2.446, 8.549, 16.058], [5.265, 4.112, 21.566], [2.411, 2.37, 23.578], [1.565, 1.884, 18.537], [0.306, 0.759, 19.5], [1.741, 7.259, 18.235], [2.956, 8.946, 18.023], [0.024, 7.632, 21.583], [7.548, 6.152, 16.019], [7.988, 4.122, 21.766], [3.855, 5.865, 22.049], [7.658, 2.367, 23.577], [9.106, 5.871, 22.062], [1.268, 4.119, 23.156], [5.079, 3.908, 19.365], [5.27, 0.609, 21.571], [2.505, 6.89, 13.696], [5.22, 5.858, 23.528], [5.523, 7.672, 19.54], [3.873, 0.379, 17.838], [0.147, 7.75, 19.41], [8.403, 5.68, 17.91], [5.216, 2.366, 23.525], [9.38, 9.43, 19.872], [6.954, 4.381, 18.551], [1.273, 7.621, 23.166], [1.268, 0.62, 23.16], [6.957, 0.7, 17.695], [3.857, 9.366, 22.054], [7.663, 5.864, 23.587], [9.101, 2.371, 22.052], [6.419, 2.268, 19.679], [10.473, 9.379, 23.546], [3.852, 2.366, 22.048], [9.004, 3.633, 17.254], [7.135, 7.399, 18.251], [1.4, 9.575, 19.222], [2.904, 1.985, 17.095], [6.611, 9.486, 19.553], [6.513, 4.115, 23.154], [8.141, 9.394, 18.155], [9.11, 9.371, 22.066], [2.742, 7.618, 21.771], [7.954, 2.401, 18.413], [4.008, 2.238, 19.991], [9.301, 6.199, 19.713], [4.749, 6.624, 15.025], [6.746, 0.329, 15.413], [0.994, 2.036, 13.053], [6.111, 7.62, 16.233], [8.664, 1.1, 15.361], [1.432, 0.391, 13.868], [0.222, 10.13, 15.418], [3.538, 5.235, 14.171], [9.366, 6.038, 12.33], [3.712, 8.435, 14.387], [0.888, 6.398, 12.542], [0.686, 2.081, 16.066], [9.613, 0.598, 17.739], [4.659, 4.775, 12.582], [4.64, 7.81, 17.728], [3.052, 0.892, 15.159], [7.45, 10.266, 13.376], [9.123, 9.304, 14.258], [8.523, 6.202, 14.209], [3.455, 3.269, 14.664], [10.1, 7.43, 14.669]]}, "structure_after_r2SCAN": {"cell_angstrom": [10.5, 10.5, 29.0], "elements": "O Si O O O O O O Si Si O O O Si O O O Si O O Si O O O Si Si O Si Si Si Si O O O O O O Si Si O Si O Si O O O O O Si Si O O O Si O O O Si O O Si O Si O O Si Si O O O O O Hf O O O Hf O O O O O O O O O Hf O Hf O O O O O O O Hf O O O O O Hf O Hf O O O Hf O Hf Hf Hf O O O Hf O Hf Hf O O O Hf Hf O Hf O Hf O O Hf O O O Hf O Hf Hf Hf O Hf O O O Sc O Zr O Sc O Zr O Sc Sc O O O O O O Sc Sc O O", "tags": "110000110001111101010001101100011000100010010101110001001001010101101000212111222211222212122122111221111212222212121111211221222122111112122111111111111111111111111", "positions_angstrom": [[9.535, 3.243, 11.837], [0.84, 1.076, 9.532], [7.84, 9.416, 5.879], [8.157, 5.403, 7.668], [1.144, 0.239, 6.126], [3.814, 4.537, 5.866], [6.912, 8.925, 10.764], [6.738, 0.904, 9.919], [5.002, 1.686, 6.402], [2.759, 5.348, 6.829], [5.724, 2.92, 5.656], [5.716, 1.421, 15.104], [4.58, 10.027, 10.428], [4.243, 10.028, 12.028], [7.175, 4.507, 11.773], [7.458, 7.414, 13.193], [7.448, 3.324, 9.177], [8.776, 4.606, 11.479], [1.737, 1.59, 8.248], [1.42, 10.376, 10.537], [8.158, 5.497, 6.041], [0.932, 2.723, 5.928], [3.029, 6.828, 6.248], [9.201, 5.053, 9.989], [0.728, 9.076, 11.284], [9.995, 9.21, 8.932], [9.88, 8.673, 10.424], [0.652, 3.012, 11.974], [6.322, 9.556, 6.445], [4.019, 7.942, 6.863], [8.679, 4.283, 8.719], [5.42, 5.702, 10.16], [1.534, 7.698, 11.352], [1.177, 5.092, 6.728], [6.14, 9.698, 8.063], [0.122, 8.522, 5.883], [7.858, 8.523, 15.932], [4.744, 5.787, 8.725], [5.435, 4.437, 6.11], [9.903, 0.354, 8.981], [5.632, 4.466, 11.208], [5.652, 0.36, 5.785], [0.051, 3.935, 6.506], [1.493, 4.399, 12.347], [9.838, 3.474, 7.9], [5.286, 3.086, 10.406], [8.956, 8.503, 7.919], [1.805, 4.739, 15.429], [10.157, 0.424, 16.067], [6.203, 2.302, 9.311], [4.578, 7.365, 8.3], [5.369, 8.294, 6.031], [9.338, 4.465, 5.552], [6.828, 8.693, 12.414], [8.583, 6.984, 5.641], [2.973, 9.179, 6.773], [0.926, 2.377, 10.49], [1.333, 9.26, 6.73], [5.412, 1.902, 7.947], [4.565, 0.972, 12.726], [9.041, 8.372, 6.297], [5.178, 8.785, 12.638], [1.845, 1.586, 6.628], [0.139, 9.524, 12.746], [5.596, 4.886, 7.672], [4.378, 1.545, 14.261], [6.099, 9.926, 9.719], [3.397, 1.702, 6.219], [2.879, 9.577, 12.804], [3.217, 5.222, 8.412], [0.969, 8.95, 8.286], [6.674, 5.241, 5.411], [6.713, 6.964, 22.966], [9.424, 4.077, 14.308], [10.669, 5.226, 23.34], [4.729, 5.236, 19.659], [5.507, 0.007, 19.234], [9.414, 1.518, 19.703], [2.611, 8.722, 23.387], [5.416, 8.713, 23.336], [2.93, 3.466, 21.563], [0.21, 3.478, 21.376], [4.284, 8.584, 19.704], [10.241, 5.309, 16.644], [2.612, 5.216, 23.381], [8.185, -0.032, 21.576], [6.711, -0.035, 22.963], [7.857, 8.718, 23.393], [0.113, 3.575, 15.652], [0.216, -0.031, 21.38], [9.959, 7.667, 17.44], [10.661, 1.729, 23.33], [2.935, -0.033, 21.572], [5.353, 8.87, 15.319], [5.466, 6.959, 21.378], [8.188, 6.972, 21.582], [1.115, 6.677, 15.894], [4.197, 2.9, 17.51], [2.529, 8.284, 15.993], [5.459, 3.464, 21.37], [2.605, 1.721, 23.382], [1.69, 1.213, 18.446], [0.417, 0.082, 19.345], [1.869, 6.655, 17.94], [3.094, 8.36, 17.921], [0.218, 6.983, 21.387], [7.475, 5.594, 15.83], [8.182, 3.473, 21.57], [4.05, 5.216, 21.853], [7.852, 1.718, 23.382], [9.3, 5.222, 21.866], [1.462, 3.47, 22.96], [5.258, 3.305, 19.184], [5.465, -0.04, 21.375], [2.236, 6.723, 13.954], [5.414, 5.209, 23.332], [5.694, 7.058, 19.343], [4.057, -0.219, 17.701], [0.301, 7.127, 19.163], [8.498, 5.1, 17.655], [5.41, 1.717, 23.329], [9.525, 8.792, 19.693], [7.094, 3.766, 18.333], [1.468, 6.972, 22.97], [1.462, -0.03, 22.964], [7.087, 0.126, 17.554], [4.051, 8.717, 21.858], [7.857, 5.215, 23.391], [9.295, 1.722, 21.856], [6.618, 1.677, 19.525], [10.667, 8.73, 23.351], [4.046, 1.718, 21.852], [9.213, 3.111, 17.11], [7.29, 6.828, 18.043], [1.567, 8.914, 19.142], [3.066, 1.403, 17.079], [6.784, 8.863, 19.383], [6.708, 3.466, 22.958], [8.283, 8.785, 17.957], [9.304, 8.722, 21.87], [2.936, 6.969, 21.575], [8.134, 1.835, 18.246], [4.196, 1.606, 19.781], [9.465, 5.58, 19.419], [4.674, 6.313, 14.79], [6.831, -0.131, 15.353], [0.985, 1.966, 13.158], [6.123, 7.117, 16.004], [8.785, 0.634, 15.276], [1.488, 0.237, 13.848], [0.346, 9.685, 15.29], [3.396, 4.901, 13.935], [9.394, 5.843, 12.285], [3.731, 8.181, 14.318], [0.826, 6.343, 12.528], [0.807, 1.587, 15.954], [9.718, 0.037, 17.606], [4.597, 4.746, 12.382], [4.755, 7.189, 17.555], [3.196, 0.665, 15.052], [7.509, 9.872, 13.318], [9.209, 8.97, 14.157], [8.554, 5.837, 14.146], [3.783, 3.029, 14.369], [10.152, 7.096, 14.446]]}, "run_times": ["melt and quench of 2 cells with the learned potential PET-MAD, 64 runs (165 atoms): 1,986 to 4,777 s each on 4 vCPUs (AMD EPYC, Intel Xeon).", "r²SCAN relaxation, 128 runs (165 atoms): 116 to 967 s each on 16 vCPUs (AMD EPYC, Intel Xeon).", "HSE06 single point, 4 runs (165 atoms): 430 to 681 s each on 16 vCPUs (AMD EPYC)."]}